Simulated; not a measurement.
{"formula": "Rb2Cu2GeCl6", "space_group": "C2/m", "property": "effective masses", "method": {"name": "r²SCAN+rVV10 without spin–orbit coupling or phonons, as the bare bands' conductivity masses, averaged over each edge's carriers at 300 K", "program": "The DFT code and BoltzTraP2 26.3.1", "known_error": "In our tests against HSE06 with spin–orbit coupling, r²SCAN's mean masses were 8% off for the electrons of 12 semiconductors and 13% off for the holes of nine, which were mostly too light."}, "notes": ["A carrier's mass is the harmonic mean over directions.", "The distance to the next band is the least at one k-point, among the states within 0.1 eV of the edge.", "Coordinates of k are in the reciprocal axes of the conventional cell.", "The remaining notes are on the crystal's structure and ground state.", "r²SCAN binds monovalent Cu in halides too weakly against divalent Cu and the metal, by 0.3 to 0.5 eV for each Cu atom in our tests against measurement. So it makes the real CuCl, CuBr and CuI unstable, and halides with less Cu too stable.", "r²SCAN+rVV10 puts Cu's and Ag's filled d levels too high, so such a compound's gap is typically 1 to 2 eV too narrow, and can close."], "values": {"electron_mass_mₑ": 0.41, "electron_masses_by_direction_mₑ": {"at 15° from the normal to the bc plane": 0.58, "across that direction": 0.36}, "electron_density_of_states_mass_mₑ": 0.41, "effective_density_of_conduction_states_at_300_K_per_cm3": 6.7e+18, "conduction_bottom_at": "zone-boundary point k = (0, 0, 0.5)", "distance_to_the_next_conduction_band_eV": 1.33, "hole_mass_mₑ": 2.5, "hole_masses_by_direction_mₑ": {"at 13° from [10−1]": 2.0, "along b": 2.0, "at 20° from [101]": 5.2}, "hole_density_of_states_mass_mₑ": 3.9, "effective_density_of_valence_states_at_300_K_per_cm3": 1.9e+20, "valence_top_at": "near k = (0, 0.42, 0.5)", "distance_to_the_next_valence_band_eV": 0.2}, "structure": {"cell": {"a": 12.587, "b": 7.277, "c": 7.361, "beta": 120.84}, "sites": [["Rb", "4i", 0.2328, 0, 0.7129], ["Cu", "4i", 0.446, 0, 0.2969], ["Ge", "2a", 0, 0, 0], ["Cl", "4i", 0.2433, 0, 0.1708], ["Cl", "8j", 0.0416, 0.2449, 0.295]], "relaxed_in": "r²SCAN+rVV10", "starting_structure": "a calculated one from the Alexandria database"}, "ground_state": {"method": "r²SCAN+rVV10", "program": "dft", "energy_above_hull_meV_per_atom": 88, "magnetic_order": "none"}, "run_times": {"this_property": ["r²SCAN+rVV10 single point with band energies, 6 runs (11 atoms, 36 k-points): from 11 s (bands at 70 k-points) to 23 s (bands at 320 k-points) on 16 vCPUs (Intel Xeon), summing to 97 s.", "r²SCAN+rVV10 single point with band energies (11 atoms, 36 k-points, bands at 1 k-point): 11 s on 4 vCPUs (Intel Xeon).", "BoltzTraP2, band interpolation and Boltzmann transport (11 atoms, 6 bands, 618 irreducible k-points): 21 s on 4 vCPUs (AMD EPYC).", "Together these used 28 vCPU-minutes."]}}